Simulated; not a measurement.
{"formula": "YCoO3", "space_group": "Pnma", "property": "point defect", "of": {"defect": "Co vacancy"}, "method": {"name": "r²SCAN supercell at one k-point, searched from several starting structures in PBEsol, corrected for its size, and set against HSE06's band edges", "program": "VASP 6.6.1, with our DFT code for the band edges and the permittivity, and pydefect 0.10.1 for the correction", "known_error": "This sort of defect wasn't checked systematically, but donors' levels deeper than 0.1 eV were 0.4 eV from measured ones on average, and anion vacancies' 0.6 eV, and localised holes were up to 0.8 eV too deep; formation energies were 0.5 eV off for Schottky and Frenkel pairs, nearly all in halides, and a like calculation of neutral oxygen vacancies was 0.8 eV off."}, "notes": ["Charges from +1 to −3 were calculated, in a supercell of 80 atoms whose images lie 10.3 Å apart. There, at one mean-value k-point, away from Γ, VASP relaxed 32 defect structures with PBEsol, and then, with r²SCAN, the best at each charge that the defect held. A relaxation stops, often at its first step in the second functional, once it is predicted to gain under 4 meV more in the first or 8 meV in the second, and that gain is counted. One that runs out of steps may have up to 50 meV left. The size correction (after Kumagai and Oba) uses a static permittivity of 16.7 to 17.5 by axis.", "At a charge of −1 or above, the vacancy's holes can bond the anions around it in many ways. So further starting structures brought those anions together, or moved one towards the empty site. The most promising new structures, if any, were also relaxed in r²SCAN, and count where it finds them clearly lower. A still lower one isn't ruled out.", "The remaining notes are on the crystal's structure and ground state.", "A real form can lie above another if it is made at high pressure or temperature. DFT can also misrank two forms, as r²SCAN puts rutile above anatase, and hcp Co above bcc."], "caution": "Some of these results are doubtful; see the notes after them.", "structure": {"cell": {"a": 5.413, "b": 7.358, "c": 5.131}, "sites": [["Y", "4c", 0.0697, 0.25, 0.4816], ["Co", "4a", 0, 0, 0], ["O", "4c", 0.4739, 0.25, 0.5968], ["O", "8d", 0.2, 0.5488, 0.6945]], "relaxed_in": "r²SCAN", "starting_structure": "a calculated one from the Materials Project"}, "values": {"host_band_gap_eV": 3.17, "stable_charges": [0, -1, -2, -3], "further_charges_may_be_stable": true, "transition_levels": [{"charges": "0/-1", "above_valence_band_eV": null, "below_conduction_band_eV": null}, {"charges": "-1/-2", "above_valence_band_eV": null, "below_conduction_band_eV": null}, {"charges": "-2/-3", "above_valence_band_eV": 0.86, "below_conduction_band_eV": 2.31, "kind": "hole localised at the defect"}], "formation_energy_with_fermi_level_at_valence_band_top_eV": {"0": null, "-1": 6.67, "-2": 7.32, "-3": 8.18}, "formation_energy_with_fermi_level_in_mid_gap_eV": 3.43, "growth_for_these_energies": {"chemical_potentials_from_elements_at_0_K_eV": {"Co": -1.73}, "in_equilibrium_with": ["solid Y₂O₃ from the Materials Project", "solid Co₃O₄ from the Materials Project"]}, "unpaired_electrons": {"-1": 0, "-2": 1, "-3": 0}, "capture_of_a_carrier": {"charge_before": -2, "captures": "electron", "zero_phonon_line_eV": 2.31, "relaxation_energy_eV": 0.49, "mean_phonon_energy_meV": 66, "huang_rhys_factor": 7.5, "classical_barrier_to_nonradiative_capture_eV": 1.67, "emission_peak_if_radiative_eV": 1.82, "emission_width_at_300_K_eV": 0.46}}, "ground_state": {"method": "r²SCAN", "program": "our DFT code", "energy_above_hull_meV_per_atom": 14, "magnetic_order": "none"}, "notes_on_the_results": {"notes": ["Aligned by the mean electrostatic potential, HSE06's valence-band top lies 1.65 eV below r²SCAN's, and its conduction-band bottom 0.54 eV above r²SCAN's, whose gap is 0.98 eV with the supercell's settings. Unless it is said below, a deep level stays put while those edges move, so its depth changes by that edge's shift.", "The level (−1/−2) isn't settled, since if the localised hole comes out too deep, it comes out too near the valence band. The crossing (−1/−3) doesn't depend on that, and lies 0.75 eV above the valence-band top. At the level (−2/−3) the hole is localised on a single Co (one with 6 O neighbours). Its energy is taken from the orbital that it empties, in the distorted cell with that orbital filled, since r²SCAN would spread it out, and moves with the valence-band top from r²SCAN to HSE06. It isn't known whether the defect can turn positive.", "At a charge of −3, its 6 nearest O (at first 1.91 to 1.94 Å away) move about 0.1 Å outwards. At a charge of −1, one O atom nearby moves 1.0 Å, and then has 1 O at 1.49 Å. At a charge of −2 the defect has the localised hole. 60% of its orbital is on one Co. The Co's 6 bonds to O, of 1.91 Å, shorten by 0.03 Å.", "By these energies the crystal can't form from O₂ at 1000 K and 1 bar (−1.10 eV for O), so the growth that needs the least of that gas is taken, whether or not it is the best.", "At a charge of −2 the defect can capture an electron from the conduction-band bottom, which frees 2.31 eV. The atoms then move, by 1.0 amu^½ Å in mass-weighted distance, and give 0.49 eV to phonons, so the emission peaks at 1.82 eV. Of that relaxation, 0.35 eV is the correction for the cell's size, mostly for the ions' polarisation beyond it. The motion and its forces are only those within the cell. By the forces that set off that motion, the phonons' mean energy is 66 meV, and so the Huang–Rhys factor is 7.5. That makes the band 0.42 eV wide at half its height in the cold, and 0.46 eV at 300 K. The two states' parabolas cross 1.7 eV up, which is the classical barrier to capture without light. Any error in HSE06's gap passes into these energies. Stiff modes rule the phonons' mean energy, so the Huang–Rhys factor is a lower bound. In our tests in GaN, this method's emission peaks were 0.15 to 0.9 eV too low.", "These further numbers aren't settled. With a calculated band mass of 12 free-electron masses, a hydrogen-like model would bind the hole at a charge of 0 by roughly 0.57 eV, though it doesn't hold for so tight an orbit.", "At a charge of 0 no state was found that holds the hole tightly, but it may well trap itself on Co, so that charge's energy and levels aren't settled. Whether the perfect crystal traps a hole as deeply isn't known.", "These numbers aren't settled, and are only for information. With the Fermi level at the valence-band top, the formation energy came out at 6.53 eV or less at a charge of 0. A bound isn't a run's energy, but that of the next charge with a weakly bound carrier added. Counted from the valence-band top, the runs put the level (−1/−2) at 0.65 eV.", "With the Fermi level less than 0.44 eV below the conduction-band bottom its energy is below zero, so it would form until it had pushed the Fermi level back.", "The charge −2 is stable by only 0.11 eV, which is within this method's error, so it may not be stable at all. Only the nearest neighbours are listed, so longer bonds may be left out. The host's Co may turn high-spin beside a defect, which wasn't sought, so lower states may have been missed. HSE06 may make the gap of a non-magnetic compound of Co far too wide, as it does pyrite's by over 1 eV, so levels may lie nearer one edge or both than is given. The edges' error also passes into the formation energies of charged states, and of those with a shallow or localised carrier.", "The remaining notes are on the crystal's structure and ground state.", "The crystal lies 14 meV per atom above another structure of this formula, one from our own calculations in space group P2_1/m.", "At its size, the gap in r²SCAN is typically 20 to 40% too narrow, by our tests, and can be under half the real one."]}, "run_times": {"this_property": ["Our DFT code, r²SCAN single point, 2 runs (20 atoms): 9 s (54 k-points) and 15 s (200 k-points) on 4 vCPUs (AMD EPYC).", "Our DFT code, HSE06 single point with band energies (20 atoms, 90 k-points, bands at 4 k-points): 3.4 min on 16 vCPUs (AMD EPYC).", "Our DFT code, r²SCAN single point with band energies (20 atoms, 96 k-points, bands at 4 k-points): 21 s on 4 vCPUs (AMD EPYC).", "Our DFT code, r²SCAN DFPT Γ-point phonons, permittivity and Born charges with their ground state (20 atoms, 120 k-points, further k-points of its own for the field's response): 3.2 min on 16 vCPUs (AMD EPYC).", "pydefect, finite-size charge corrections, 38 runs: 2 to 4 s each on 4 vCPUs, summing to 98 s.", "Its runs, timed or not, include those on the perfect crystal, and any on an element, but not those behind its hull of competing phases."]}}